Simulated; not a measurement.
{"material": "amorphous Nb₇₈Si₁₅Ti₇ oxide", "nominal_atomic_percent": {"Nb": 23.01, "O": 70.5, "Si": 4.42, "Ti": 2.06}, "how_its_cells_were_made": "The learned potential PET-MAD-S 1.6 cooled 6 melts of about 100 atoms (starting temperature 3400 to 3600 K) at 74 to 79 K/ps, with its pressure corrected to DFT's, to 45% of their starting temperature, and then to 300 K in a few ps. VASP, in r²SCAN+rVV10 without spin, then relaxed each glass's atoms and volume at 0 K. Springs kept the hot anions from pairing. So fast a quench leaves more disorder than a real glass has, and the composition may really crystallise or unmix.", "cell": "Number 2 of 6. One cell's values scatter about the glass's.", "atoms_in_the_cell": {"Nb": 22, "O": 69, "Si": 5, "Ti": 2}, "structure": {"method": "A learned potential's quench, last relaxed in r²SCAN+rVV10 by our DFT code.", "cubic_cell_side_angstrom": 11.389, "positions_angstrom": {"Nb": [[9.27, 8.04, 6.13], [1.74, 9.13, 2.74], [9.27, 9.73, 9.29], [8.14, 7.53, 2.86], [3.83, 4.89, 9.89], [7.39, 4.07, 9.47], [6.31, 9.55, 10.68], [6.92, 7.36, 8.19], [10.1, 1.95, 4.27], [3.25, 1.36, 9.87], [5.07, 5.83, 4.5], [3.58, 8.14, 8.8], [5.64, 10.88, 7.76], [9.73, 1.77, 11.12], [6.16, 1.57, 0.66], [2.81, 5.77, 1.52], [9.46, 5.13, 0.32], [10.8, 4.93, 5.2], [8.88, 1.22, 7.71], [7.58, 3.59, 3.25], [0.65, 7.8, 10.79], [0.89, 1.79, 7.1]], "O": [[6.33, 0.02, 10.71], [11.19, 8.75, 6.59], [4.09, 4.92, 0.44], [5.6, 9.81, 3.79], [10.95, 3.52, 0.52], [9.5, 10.75, 7.69], [9.21, 3.52, 10.34], [9.18, 7.19, 4.37], [2.87, 5.29, 8.25], [9.26, 1.43, 5.97], [2.3, 3.12, 6.8], [8.32, 1.89, 3.55], [0.68, 8.55, 1.12], [6.26, 2.94, 2.07], [9.1, 0.63, 9.74], [8.4, 1.52, 0.85], [10.72, 2.05, 8.09], [4.62, 9.69, 9.31], [4.78, 10.07, 6.25], [2.16, 8.63, 10.04], [4.4, 1.61, 0.13], [4.03, 6.81, 10.03], [9.32, 9.71, 5.24], [11.38, 2.98, 5.54], [10.69, 0.23, 3.99], [3.05, 9.56, 4.14], [4.59, 0.86, 8.61], [6.69, 2.8, 10.66], [8.95, 6.81, 1.42], [9.22, 4.04, 4.59], [11.15, 0.64, 0.4], [8.98, 8.1, 8.29], [6.98, 9.75, 8.53], [5.13, 7.48, 7.72], [5.4, 4.38, 9.21], [6.57, 7.71, 10.01], [2.43, 8.04, 7.32], [8.66, 4.38, 1.96], [0.01, 5.63, 3.77], [2.71, 7.52, 2.33], [1.59, 4.48, 2.05], [7.42, 7.89, 6.33], [3.93, 5.05, 5.84], [6.98, 0.6, 7.24], [7.91, 5.48, 10.72], [0.45, 6.98, 8.86], [1.87, 6.32, 0.01], [10.85, 9.29, 10.05], [8.2, 9.56, 10.86], [1.28, 5.5, 6.26], [2.86, 3.17, 9.96], [8.01, 2.89, 8.16], [7.83, 9.39, 2.56], [1.89, 1.09, 8.53], [11.16, 2.72, 2.91], [0.37, 9.08, 3.96], [1.7, 10.88, 2.0], [0.71, 0.2, 6.17], [2.26, 0.14, 10.93], [6.29, 0.23, 2.05], [1.71, 2.04, 1.27], [4.67, 7.65, 4.97], [6.56, 6.72, 3.22], [5.72, 9.27, 1.08], [7.39, 5.59, 8.12], [6.45, 4.47, 4.53], [4.08, 5.39, 3.1], [10.32, 6.36, 6.49], [10.69, 6.3, 11.05]], "Si": [[2.63, 4.7, 6.76], [6.35, 10.06, 2.4], [0.67, 3.21, 1.67], [4.5, 9.26, 4.82], [1.33, 0.53, 0.82]], "Ti": [[11.07, 10.25, 5.25], [0.75, 7.2, 7.2]]}}, "density": {"method": "The volume that VASP's r²SCAN+rVV10 gave after the learned potential's quench.", "known_error": "It was 4% from the measured density (root mean square) in 45 oxide glasses and dense films.", "g_per_cm3": 3.8}, "thermal_conductivity": {"method": "Calculated by the harmonic theory of Allen and Feldman, in r²SCAN+rVV10 without spin, by our plane-wave PAW DFT code. That relaxed the cell's atoms again at its volume, to 0.003 eV/Å, and found its force constants by perturbation theory, at 500 eV and Γ. They were interpolated to 4×4×4 wavevectors, with the long-ranged forces of the Born charges. A mode's diffusivity sums its couplings to the others by the heat flux, and we gave that sum's delta function a Gaussian's standard deviation of 1.2 meV, which is four spacings of the lower half of the modes. The modes have Bose–Einstein statistics, and the structure is frozen at every temperature. Anharmonicity, the long free paths of sound waves, any electrons' heat and a film's interfaces are left out.", "known_error": "It usually reads low, and it failed its check on films. For about 55 bulk oxide glasses at room temperature, it gave a median 0.8 of the measured value, and 0.65 to 1.1 for eight in ten. About a quarter of those were measured as diffusivities, which we multiplied by our own heat capacities. For 19 oxide and nitride films the median was 0.8 too, but that range was 0.5 to 1.6, and it predicted the changes between one laboratory's films no better than assuming none. In–Zn and In–Ga–Zn oxides read 0.45 to 0.75, and no oxide of Hf or Zr could be checked. Other temperatures are nearly unchecked, and the cold values can be much lower still, as Si₃N₄'s was at 100 K.", "at_300_k_w_per_m_k": 0.746, "along_x_y_and_z_at_300_k_w_per_m_k": [0.743, 0.731, 0.766], "by_temperature_w_per_m_k": {"100 K": 0.399, "150 K": 0.534, "200 K": 0.627, "250 K": 0.695, "300 K": 0.746, "400 K": 0.815, "500 K": 0.857, "600 K": 0.883}}, "dielectric_response": {"method": "Perturbation theory in r²SCAN+rVV10 by our DFT code, on a shifted 2×2×2 mesh, with the ions' part from the harmonic modes at Γ. One soft mode can dominate that part in a cell.", "known_error": "These weren't themselves checked against measurements. In 356 oxide cells both constants were a median 2% above those of a method in VASP, whose static constant erred by about 25% against measured oxides. That one was 1.6 to 1.8 times too high for five of nine films with much La or Zr, and only 0.4 to 0.6 of the four highest measured constants, those of Nb₂O₅, SrTa₂O₆, LaLuO₃ and a bismuth borate.", "electronic_dielectric_constant": 4.02, "static_dielectric_constant": 20.7, "mean_born_charges_e": {"Nb": 6.12, "O": -2.41, "Si": 4.23, "Ti": 5.29}}, "run_times": ["r²SCAN+rVV10 relaxation, perturbation theory with a field and Allen–Feldman sums in our DFT code (98 atoms): 598 s on 16 vCPUs (AMD EPYC)."]}